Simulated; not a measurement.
{"formula": "GdBN2", "space_group": "R-3c", "property": "magnetic ordering temperature, exchange couplings and magnons", "method": {"name": "r²SCAN fit to collinear orders' energies, with a classical Monte Carlo", "program": "The DFT code and UppASD 6.0.2", "known_error": "Our tests had too few crystals with such spins to give its error."}, "notes": ["These values belong to the calculated collinear order, which may well not be the real one, and another order would have others.", "The couplings are from the energies of collinear orders, with the relaxed crystal held. 23 runs were made, in cells of up to 48 atoms. The k-meshes have 18 to 32 points.", "The model leaves out anisotropy, which can hold a collinear order against a small gain.", "The Curie–Weiss temperature is much rougher than an ordering temperature, and can have the wrong sign where couplings compete.", "A coupling's neighbours are the number of such pairs that an atom of its first site has, on average.", "With the same couplings, quantum spins S would have mean-field and Curie–Weiss temperatures (S + 1)/S times as large as these classical ones.", "The model leaves out the spins' dipolar energy, which matters where they order at a few kelvin.", "The remaining notes are on the crystal's structure and ground state.", "The gap in r²SCAN is typically 20 to 30% too narrow, by our tests.", "r²SCAN can choose the wrong magnetic order, or give one to a crystal that really has none."], "caution": "Some of these results are doubtful; see the notes after them.", "structure": {"cell": {"a": 11.897, "c": 6.74}, "sites": [["Gd", "18e", 0.4539, 0, 0.25], ["B", "18e", 0.1212, 0, 0.25], ["N", "18e", 0.2442, 0, 0.25], ["N", "18e", 0.8754, 0, 0.25]], "relaxed_in": "r²SCAN", "starting_structure": "a calculated one from the Materials Project"}, "values": {"neel_temperature_K": null, "mean_field_temperature_K": null, "curie_weiss_temperature_K": -21, "model_keeps_the_order": false, "magnon_bandwidth_meV": null, "mean_spins_with_what_they_induce_μB": {"Gd": 7.0}, "chief_couplings": [{"pair": "Gd–Gd", "distance_Å": 3.35, "neighbours": 2, "spins": "67% opposed", "J_meV": -0.96}, {"pair": "Gd–Gd", "distance_Å": 3.65, "neighbours": 4, "spins": "67% opposed", "J_meV": -0.26}, {"pair": "Gd–Gd", "distance_Å": 4.93, "neighbours": 2, "spins": "67% opposed", "J_meV": -0.67}, {"pair": "Gd–Gd", "distance_Å": 5.13, "neighbours": 2, "spins": "67% opposed", "J_meV": -0.55}, {"pair": "Gd–Gd", "distance_Å": 6.02, "neighbours": 4, "spins": "67% opposed", "J_meV": 0.01}, {"pair": "Gd–Gd", "distance_Å": 6.37, "neighbours": 4, "spins": "67% opposed", "J_meV": -0.01}, {"pair": "Gd–Gd", "distance_Å": 7.05, "neighbours": 2, "spins": "33% opposed", "J_meV": -0.01}, {"pair": "Gd–Gd", "distance_Å": 7.23, "neighbours": 2, "spins": "parallel", "J_meV": 0.03}, {"pair": "Gd–Gd", "distance_Å": 7.32, "neighbours": 4, "spins": "67% opposed", "J_meV": 0.01}]}, "ground_state": {"method": "r²SCAN", "program": "dft", "energy_above_hull_meV_per_atom": 0, "magnetic_order": "antiferromagnetic", "kind_of_order_is_decided_in_this_method": false}, "notes_on_the_results": {"notes": ["They are fitted to E = −Σ J e·e over pairs of unit vectors, so a positive J favours parallel spins. There are 15 couplings, out to 7.3 Å, which take in those of longer bonds. Of the couplings, 6 are too small to tell from none, and taken as none. The fit misses the energies by 0.01 meV per spin, where those energies span 3.8 meV per spin. One of the orders lies 0.15 meV per spin below the calculated order.", "All of one atom's couplings add up to: Gd +1.85 meV. In such a sum each counts as positive where it favours this order. In the model, parallel spins lie 3.6 meV per spin above this order, with the structure held.", "Cooled in UppASD, the model ends in a spiral or canted state, 0.44 meV per spin below this order. That gain is 32.5% of the cooled state's energy. In that state the Gd–Gd pairs at 3.35 Å that are parallel in this order have a mean cosine of −0.48, and the Gd–Gd pairs at 4.93 Å that are parallel in this order have a mean cosine of −0.55.", "In a classical Monte Carlo (UppASD) the cooled state orders at 3.3 K, against 11 K in mean field. Since that state isn't the collinear order that was calculated, neither of its temperatures is given as a value.", "The remaining notes are on the crystal's structure and ground state.", "Learned potentials relaxed some other structures of this formula and put them higher, and DFT didn't calculate them, so one may still be lower.", "The magnetic order is undecided, since the lowest states are too close to rank with confidence.", "The gap depends on the order: in r²SCAN and on the same k-points, another state, with a net moment of 2.3 μB per formula unit, has a gap that is 0.11 eV narrower."]}, "run_times": {"this_property": ["r²SCAN single point, 19 runs (spin-polarised): from 10 s (48 atoms, 3×3×3 k-mesh) to 40 s (48 atoms, 18 k-points) on 16 vCPUs, summing to 6.8 min.", "r²SCAN single point, 4 runs (24 atoms, 32 k-points, spin-polarised): 38 to 70 s each on 4 vCPUs (Intel Xeon), summing to 3.2 min.", "UppASD, classical Heisenberg Monte Carlo temperature scan with the model's ground state (6 spins and 78 couplings per cell, supercells of some thousands of spins): 54 s on 16 vCPUs (AMD EPYC).", "Together these used 2.3 vCPU-hours."]}}